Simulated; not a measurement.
{"formula": "Ca2MgRu2", "space_group": "Immm", "property": "plasma frequency and Fermi velocity", "method": {"name": "r²SCAN", "program": "The DFT code and BoltzTraP2 26.3.1", "known_error": "In our tests on 28 metals, its plasma frequencies missed the measured ones by 13% in the median and were mostly too high, most of all in the magnets Fe and FeSn, at 1.7 and 2.6 times the measured."}, "notes": ["BoltzTraP2 interpolated the bands from 308 irreducible k-points. The sums over the Fermi surface are at 300 K, without spin–orbit coupling. The plasma frequency is Drude's, unscreened. All electrons are taken to have one mean free path λ, which isn't calculated. Correlations that make electrons heavier are left out."], "structure": {"cell": {"a": 4.689, "b": 4.959, "c": 9.393}, "sites": [["Ca", "4i", 0, 0, 0.2994], ["Mg", "2b", 0, 0.5, 0.5], ["Ru", "4g", 0, 0.2585, 0]], "relaxed_in": "r²SCAN", "starting_structure": "a calculated one from the Alexandria database"}, "values": {"plasma_frequency_eV": 4.84, "rms_fermi_velocity_1e5_m_per_s": 7.83, "resistivity_times_mean_free_path_1e-16_ohm_m2": 17.6, "lowest_plasma_frequency_eV": 2.37, "highest_plasma_frequency_eV": 7.55, "resistivity_times_mean_free_path_along_best_axis_1e-16_ohm_m2": 7.83, "resistivity_times_mean_free_path_along_worst_axis_1e-16_ohm_m2": 56.6}, "ground_state": {"method": "r²SCAN", "program": "dft", "energy_above_hull_meV_per_atom": 68, "magnetic_order": "none"}, "notes_on_the_results": {"notes": ["The plasma frequency is 7.55 eV along b, 2.73 along a and 2.37 along c, with a root mean square of 4.84. On their own k-mesh, these sums have 0.32 states per eV and atom at the Fermi level.", "The resistivity times λ is 7.83 × 10⁻¹⁶ Ω m² along b, 39.3 along a and 56.6 along c, with a harmonic mean of 17.6."]}, "run_times": {"this_property": ["r²SCAN single point with band energies, 3 runs (5 atoms, 432 k-points): from 15 s (bands at 129 k-points) to 24 s (bands at 308 k-points) on 4 vCPUs (Intel Xeon), summing to 59 s.", "BoltzTraP2, band interpolation and Boltzmann transport, 2 runs (5 atoms, 7 bands): 8 s (308 irreducible k-points) and 10 s (129 irreducible k-points) on 4 vCPUs (AMD EPYC).", "Together these used 5.1 vCPU-minutes."]}}